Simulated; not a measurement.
{"formula": "RaSrEuBiO6", "space_group": "P-1", "property": "magnetic ground state among collinear orders", "method": {"name": "r²SCAN", "program": "dft", "known_error": "On compounds whose moments are Eu's in our tests, it told rightly whether a magnet has a net moment or is an antiferromagnet in 40 of 65, gave a net moment to 25 of the 51 antiferromagnets, and gave moments to all 6 that have no magnetic order."}, "notes": ["The moments are spins alone, and a site's is that within a sphere whose radius is about 0.4 of its atom's shortest bond.", "A label such as Eu1 counts that element's sites, in the structure's order.", "The values with spin–orbit coupling rest on a further run, with no atom moved and the spins started along c. All the others leave it out.", "Rough estimates, from structures that learned potentials relaxed, put some other structures of this formula higher, and DFT didn't calculate them.", "Nearly all the compounds of Ra from which the hull is built are copies of like elements' compounds, so a missing competing phase is likelier than usual.", "r²SCAN puts Eu's filled 4f levels too high, which narrows the gap of a compound of divalent Eu or closes it, and its volume can be 5% too small. It also binds trivalent Eu too weakly, by about 0.6 eV for each Eu atom beyond its usual error, in our test against measurement.", "Beside the open 4f shell of trivalent Ce, Eu or Yb, the gap in r²SCAN usually opens at the 4f levels, and was 4 to 8 times too narrow in our tests on five oxides."], "caution": "Some of these results are doubtful; see the notes after them.", "values": {"magnetic_order": "ferromagnetic", "kind_of_order_is_decided_in_this_method": true, "net_moment_μB_per_formula_unit": 6.0, "magnetisation_T": 0.43, "site_moments_μB": {"Eu1": 5.91, "Eu2": 5.91}, "with_spin_orbit": {"sizes_of_spin_moments_μB": {"Eu": 5.88}, "net_spin_moment_μB_per_formula_unit": 5.97}, "without_it_on_the_same_k_points": {"sizes_of_spin_moments_μB": {"Eu": 5.91}, "net_spin_moment_μB_per_formula_unit": 6.0}, "list_of_orders": [{"order": "parallel spins", "energy_meV_per_magnetic_atom": 0}, {"order": "spins opposed in 1/4 of the Eu1–Eu2 pairs at 6.10 Å and half of the Eu1–Eu1 pairs at 6.11 Å", "energy_meV_per_magnetic_atom": 3.7}, {"order": "spins opposed in half of the Eu1–Eu2 pairs at 6.10 Å and none of the Eu1–Eu1 pairs at 6.11 Å", "energy_meV_per_magnetic_atom": 3.7}, {"order": "spins opposed in all of the Eu1–Eu2 pairs at 6.10 Å and none of the Eu1–Eu1 pairs at 6.11 Å", "energy_meV_per_magnetic_atom": 7.9}]}, "structure": {"cell": {"a": 6.11, "b": 6.116, "c": 8.612, "alpha": 89.74, "beta": 89.9, "gamma": 89.89}, "sites": [["Ra", "2i", 0.0046, 0.5133, 0.2503], ["Sr", "2i", 0.5005, 0.0242, 0.2493], ["Eu", "1a", 0, 0, 0], ["Eu", "1h", 0.5, 0.5, 0.5], ["Bi", "1b", 0, 0, 0.5], ["Bi", "1e", 0.5, 0.5, 0], ["O", "2i", 0.0774, -0.0179, 0.7398], ["O", "2i", 0.217, 0.2641, 0.4795], ["O", "2i", 0.2308, 0.2873, 0.0144], ["O", "2i", 0.2698, 0.7925, 0.453], ["O", "2i", 0.2994, 0.7759, 0.0451], ["O", "2i", 0.4534, 0.5525, 0.7598]], "relaxed_in": "r²SCAN", "starting_structure": "a guess, made by putting other elements into another crystal's structure, with its cell estimated from like compounds, by learned potentials and a fit to DFT's volumes"}, "ground_state": {"method": "r²SCAN", "program": "dft", "energy_above_hull_meV_per_atom": 27}, "notes_on_the_results": {"notes": ["By their coarse meshes of k-points, the list's energies can be several meV off.", "Its Eu has a moment of about 6 μB, which marks it as trivalent, or nearly so. The real trivalent ion has no moment in its ground state, since its orbital moment, which is left out here, cancels its spin. r²SCAN also puts its one empty majority-spin 4f level at or just above the Fermi level, which closes any real gap or makes it far too narrow.", "This is the lowest state found from 13 collinear starts. The list's distances and energies, per Eu, are from rougher runs with fewer k-points, on the structure relaxed from parallel spins. With the two compared states relaxed and with the full k-points, the best other state of short period (spins opposed in half of the Eu1–Eu2 pairs at 6.10 Å and all of Eu1–Eu1 at 6.11 Å) lies 4.0 meV per Eu higher. An order that turns over less often, as with two layers up and two down, or unevenly, as with one spin in four, lies closer to parallel spins, at +1.8 meV per Eu with the full k-points, but isn't counted as the best other state. At least one more order whose period is longer than the shortest in its direction lies closer too, and isn't counted either. The list leaves out further states, from +3.8 up."]}}